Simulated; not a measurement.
{"formula": "WS2", "space_group": "P6_3/mmc", "property": "a dopant's or impurity's charge states, levels and formation energy", "of": {"defect": "Ge on W's site"}, "series": ["Guests on W's site in WS2 (P6_3/mmc)", "Ge on W's site in different crystals"], "results": {"r²SCAN+rVV10": {"method": {"name": "r²SCAN+rVV10 supercell at one k-point, searched from several starting structures in PBEsol, corrected for its size, and set against HSE06's band edges, with the energies of the states that are stable or nearly so from a larger supercell of 114 atoms at four k-points", "program": "VASP 6.6.1 for the supercells and the alignment of the band edges, and our DFT code for the host's permittivities, gap in HSE06 and competing phases, with our own scripts for the search, the relaxations and the size correction", "known_error": "As it's run here, against 16 measured levels of s and p elements on a site (12 in Si or Ge), this method was 0.09 eV off on average, or 7% of the gap (34% at worst), where guessing mid-gap is 31% off. That passed our mark. It gave no value for 2 more. The tests of the method as it's run here weren't blind: the calculation, and our rules for which values count, were refined after results on those cases had been seen, though nothing was fitted to them. Formation energies were checked only for 8 interstitial 3d metals in Si, and were 0.43 eV (16%) from measured ones on average, and mostly too low.", "formation_energies": "They are VASP's, all lowered by 0.01 eV, which is our DFT code's difference from it on single points at a charge of −2, each with its own elements. That is because VASP's PAW files here are lighter."}, "values": {"host_band_gap_in_HSE06_eV": 1.58, "stable_charges": [0, -1, -2], "transition_levels": [{"charges": "0/-1", "above_valence_band_eV": 0.31, "below_conduction_band_eV": 1.27}, {"charges": "-1/-2", "above_valence_band_eV": 0.76, "below_conduction_band_eV": 0.82}], "formation_energy_with_fermi_level_at_valence_band_top_eV": {"+2": 4.74, "+1": 3.93, "0": 3.84, "-1": 4.14, "-2": 4.9}, "formation_energy_with_fermi_level_in_mid_gap_eV": 3.32, "growth_for_these_energies": {"favours_the_defect": "most", "chemical_potentials_from_elements_at_0_K_eV": {"Ge": -1.2, "W": -2.74}, "in_equilibrium_with": ["solid GeS₂ from the Materials Project"]}, "unpaired_electrons": {"0": null, "-1": 1, "-2": 0}, "capture_of_a_carrier": {"check_of_the_relaxation_energy": {"method": "r²SCAN+rVV10 in VASP, on its own structures, corrected for each cell's size", "in_the_first_supercell_at_one_k_point_eV": 0.05, "in_114_atoms_with_four_k_points_eV": 0.05}, "charge_before": -1, "captures": "electron", "zero_phonon_line_eV": 0.82, "relaxation_energy_eV": 0.05, "mean_phonon_energy_meV": null, "huang_rhys_factor": null, "classical_barrier_to_nonradiative_capture_eV": null, "emission_peak_if_radiative_eV": 0.77, "emission_width_at_300_K_eV": 0.12}}, "bader_charges": {"method": "Bader's partition of r²SCAN+rVV10's density in our DFT code, on VASP's structures and spins, in units of e. They are usually much smaller than formal charges.", "by_the_cell's_charge": {"0": {"guest": 1.27, "atom_that_it_replaces": 1.46, "nearest_neighbours": [{"element": "S", "count": 6, "mean_charge": -0.72, "in_the_perfect_crystal": -0.73}]}, "−1": {"guest": 1.26, "atom_that_it_replaces": 1.46, "nearest_neighbours": [{"element": "S", "count": 6, "mean_charge": -0.75, "in_the_perfect_crystal": -0.73}]}, "−2": {"guest": 1.28, "atom_that_it_replaces": 1.46, "nearest_neighbours": [{"element": "S", "count": 6, "mean_charge": -0.78, "in_the_perfect_crystal": -0.73}]}}}, "second_code": {"method": "Our DFT code repeated the stable states in r²SCAN+rVV10 as single points on VASP's structures and spins, with its own PAW files and its own energies of the elements. It then searched each for a lower electronic state, with the spin free and the atoms held. The structures, the band edges, any change in a larger supercell and any hydrogen-like estimate are taken from the first calculation, so those aren't checked.", "levels_above_valence_band": {"(0/−1)": {"VASP_eV": 0.31, "dft_eV": 0.3, "difference_as_percent_of_the_gap": -0.3}, "(−1/−2)": {"VASP_eV": 0.76, "dft_eV": 0.74, "difference_as_percent_of_the_gap": -0.8}}, "formation_energy_from_the_elements_in_mid_gap": {"VASP_eV": 4.87, "dft_eV": 4.87, "difference_as_percent": -0.1}, "search_by_charge": {"0": "It found no state more than 0.05 eV lower.", "−1": "It found no state more than 0.05 eV lower.", "−2": "It found no state more than 0.05 eV lower."}}, "g0w0": {"method": "Our DFT code ran G₀W₀ from r²SCAN, without spin–orbit coupling, on the host's own cell, with a k-mesh of 5×5×2, and on the defect's closed shells, with the supercell's 54 sites and one k-point. A closed shell's quasiparticle gives the level with the atoms held, and our own code corrects that for the cell's size, taking its charge as a point. It also adds the change that treating the layers as dielectric slabs makes to r²SCAN+rVV10's level in that cell. VASP's energy of the relaxation that follows is added where an electron leaves, and subtracted where one arrives. A level that takes several electrons at once is the mean of its steps. These levels weren't converged in the cell's size or checked against measurements, and a d or f level can depend strongly on the functional from which G₀W₀ starts.", "host's_gap_eV": 1.58, "levels": {"(−1/−2)": {"r²SCAN+rVV10's_level_as_percent_of_HSE06's_gap": 48, "G₀W₀'s_level_above_its_valence_band_eV": 0.82, "as_percent_of_its_gap": 52, "steps": [{"from_charge": -2, "to_charge": -1, "G₀W₀'s_level_with_the_atoms_held_eV": 0.94, "r²SCAN+rVV10's_relaxation_energy_eV": 0.04, "change_in_a_larger_supercell_eV": -0.15}]}}}}, "HSE06": {"method": {"name": "HSE06 supercell at one k-point, with the atoms relaxed from where r²SCAN+rVV10 left them after a search in PBEsol, and corrected for its size, with r²SCAN+rVV10's changes of energy in a larger supercell of 114 atoms at four k-points", "program": "Our DFT code, after the semilocal runs in VASP 6.6.1, with our own scripts for the search, the relaxations and the size correction", "known_error": "As it's run here, against 18 measured levels of s and p elements on a site (13 in Si or Ge), this method was 0.08 eV off on average, or 9% of the gap (36% at worst), and mostly too high, where guessing mid-gap is 32% off. That passed our mark. The tests of the method as it's run here weren't blind: the calculation, and our rules for which values count, were refined after results on those cases had been seen, though nothing was fitted to them."}, "values": {"host_band_gap_eV": 1.59, "stable_charges": [0, -1, -2], "transition_levels": [{"charges": "0/-1", "above_valence_band_eV": 0.17, "below_conduction_band_eV": 1.42}, {"charges": "-1/-2", "above_valence_band_eV": 0.63, "below_conduction_band_eV": 0.96}], "capture_of_a_carrier": {"check_of_the_relaxation_energy": {"method": "r²SCAN+rVV10 in VASP, on its own structures, corrected for each cell's size", "in_the_first_supercell_at_one_k_point_eV": 0.05, "in_114_atoms_with_four_k_points_eV": 0.05}, "charge_before": -1, "captures": "electron", "zero_phonon_line_eV": 0.96, "relaxation_energy_eV": 0.05, "mean_phonon_energy_meV": null, "huang_rhys_factor": null, "classical_barrier_to_nonradiative_capture_eV": null, "emission_peak_if_radiative_eV": 0.91, "emission_width_at_300_K_eV": 0.12}}}, "DD-RSH-CAM": {"method": {"name": "DD-RSH-CAM supercell at one k-point, with the atoms relaxed from where r²SCAN+rVV10 left them after a search in PBEsol, and corrected for its size, with r²SCAN+rVV10's changes of energy in a larger supercell of 114 atoms at four k-points", "program": "Our DFT code, after the semilocal runs in VASP 6.6.1, with our own scripts for the search, the relaxations and the size correction", "known_error": "As it's run here, against 16 measured levels of s and p elements on a site (13 in Si or Ge), this method was 0.10 eV off on average, or 10% of the gap (42% at worst), and mostly too high, where guessing mid-gap is 31% off. That passed our mark. It gave no value for 2 more. The tests of the method as it's run here weren't blind: the calculation, and our rules for which values count, were refined after results on those cases had been seen, though nothing was fitted to them."}, "values": {"host_band_gap_eV": 1.62, "stable_charges": [0, -1, -2], "transition_levels": [{"charges": "0/-1", "above_valence_band_eV": 0.22, "below_conduction_band_eV": 1.4}, {"charges": "-1/-2", "above_valence_band_eV": 0.68, "below_conduction_band_eV": 0.94}], "capture_of_a_carrier": {"check_of_the_relaxation_energy": {"method": "r²SCAN+rVV10 in VASP, on its own structures, corrected for each cell's size", "in_the_first_supercell_at_one_k_point_eV": 0.05, "in_114_atoms_with_four_k_points_eV": 0.05}, "charge_before": -1, "captures": "electron", "zero_phonon_line_eV": 0.94, "relaxation_energy_eV": 0.05, "mean_phonon_energy_meV": null, "huang_rhys_factor": null, "classical_barrier_to_nonradiative_capture_eV": null, "emission_peak_if_radiative_eV": 0.89, "emission_width_at_300_K_eV": 0.12}}}}, "agreement": "The functionals r²SCAN+rVV10, HSE06 and DD-RSH-CAM agree that this defect can turn negative (an acceptor level), and that it is stable at a charge of 0, −1 and −2. A level counts here however deep it is, and needn't dope the crystal. Of the levels that can be compared, (0/−1) differs most: r²SCAN+rVV10, HSE06 and DD-RSH-CAM put it 20%, 11% and 14% of the way up their gaps, and differ by 9% of the gap. These results aren't independent: the hybrids start from r²SCAN+rVV10's structures and spins, or from each other's, and try no other charge, and r²SCAN+rVV10 takes HSE06's band edges.", "formation_energy_from_the_elements_in_mid_gap": {"about": "The guest comes from its element at 0 K, and any atom that it replaces returns to its own, so no compound limits their chemical potentials. The Fermi level is in the middle of HSE06's gap, and each method has its own lowest charge there. The elements have r²SCAN's structures and magnetic orders in each method, but for weak moments and moves worth under 0.05 eV, and any change that r²SCAN found in a larger supercell is added in each. Unless it's noted otherwise, the r²SCAN and rev-vdW-DF2 values are VASP's, shifted by our DFT code's difference from it on single points in r²SCAN. The HSE06 value comes from the same code and supercells as its levels, with no dispersion forces. The rev-vdW-DF2 value comes from single points in VASP on r²SCAN's structures and spins, at each charge within 0.5 eV of the lowest in r²SCAN. HSE06's and rev-vdW-DF2's formation energies haven't been checked against measurements. HSE06's value rests on elemental W, and a hybrid is poorly suited to a metal with partly filled d bands.", "r²SCAN+rVV10": {"program": "VASP, shifted towards our DFT code", "charge": -2, "energy_eV": 4.87}, "HSE06": {"program": "our DFT code", "charge": -2, "energy_eV": 4.79, "by_charge_with_fermi_level_at_valence_band_top_eV": {"0": 5.58, "−1": 5.75, "−2": 6.38}}, "rev-vdW-DF2": {"program": "VASP, shifted towards our DFT code", "charge": -2, "energy_eV": 4.6}, "agreement": {"on_the_sign": "they agree", "spread_eV": 0.27, "spread_as_percent_of_the_mean_size": 6}}, "explaining_quantities": {"about": "These are for the first supercell, and the charges that came out stable, except those whose energy is only an estimate. Each functional relaxes from the last one's structure, and stops once it's predicted to gain under 8 meV more (16 in r²SCAN, after its first step), so distances may be a few hundredths of an Å off its own minimum, or still the last one's. One k-point can split bonds that should be equal, by as much as 6% for a soft centre in a narrow gap, and so a splitting of that size doesn't show a real distortion. A guest's move off its site may be false too. Orbitals are Kohn–Sham ones at the supercell's one k-point, which misses the band edges, and count from that functional's own valence-band top with no correction for the cell's charge, so they aren't transition levels. The nearest atoms needn't all be bonded.", "host_band_edges_on_r²SCAN+rVV10's_structure_with_the_mean_potentials_aligned": {"r²SCAN+rVV10": {"valence_band_top_eV": 0.0, "conduction_band_bottom_eV": 1.15}, "HSE06": {"valence_band_top_eV": -0.25, "conduction_band_bottom_eV": 1.33}}, "host_static_permittivity_in_r²SCAN_principal_values": [5.4, 13.3, 13.3], "r²SCAN+rVV10": {"moments_and_shares": "within VASP's atomic spheres", "nearest_atoms_of_the_replaced_atom_Å": {"S": [2.4, 2.4, 2.41, 2.41, 2.41, 2.41]}, "by_charge": {"0": {"is_settled": false, "nearest_atoms_Å": {"S": [2.41, 2.42, 2.42, 2.42, 2.43, 2.43]}, "guest_off_its_site_Å": 0.03, "largest_move_of_a_host_atom_Å": 0.11, "the_cell's_moment_μB": 2, "moment_on_the_guest_μB": 0.01, "highest_filled_orbital": {"eV": -0.28, "percent_on_the_guest": 3}, "lowest_empty_orbital": {"eV": 0.06, "percent_on_the_guest": 1}}, "-1": {"no_atom_moved_in_this_functional": true, "nearest_atoms_Å": {"S": [2.4, 2.4, 2.41, 2.41, 2.46, 2.47]}, "guest_off_its_site_Å": 0.08, "largest_move_of_a_host_atom_Å": 0.1, "the_cell's_moment_μB": 1, "moment_on_the_guest_μB": 0.01, "highest_filled_orbital": {"eV": 0.25, "percent_on_the_guest": 3}, "lowest_empty_orbital": {"eV": 0.56, "percent_on_the_guest": 3}}, "-2": {"no_atom_moved_in_this_functional": true, "nearest_atoms_Å": {"S": [2.4, 2.41, 2.41, 2.41, 2.43, 2.43]}, "guest_off_its_site_Å": 0.04, "largest_move_of_a_host_atom_Å": 0.08, "the_cell's_moment_μB": 0, "highest_filled_orbital": {"eV": 0.74, "percent_on_the_guest": 3}, "lowest_empty_orbital": {"eV": 1.49, "percent_on_the_guest": 0}}}}, "HSE06": {"moments_and_shares": "Hirshfeld's and Voronoi's, in our DFT code", "nearest_atoms_of_the_replaced_atom_Å": {"S": [2.39, 2.39, 2.4, 2.4, 2.4, 2.4]}, "by_charge": {"0": {"nearest_atoms_Å": {"S": [2.4, 2.4, 2.41, 2.41, 2.42, 2.42]}, "guest_off_its_site_Å": 0.03, "largest_move_of_a_host_atom_Å": 0.1, "the_cell's_moment_μB": 2, "moment_on_the_guest_μB": 0.06, "highest_filled_orbital": {"eV": -0.39, "percent_on_the_guest": 4}, "lowest_empty_orbital": {"eV": 0.4, "percent_on_the_guest": 3}}, "-1": {"nearest_atoms_Å": {"S": [2.38, 2.38, 2.39, 2.39, 2.44, 2.45]}, "guest_off_its_site_Å": 0.08, "largest_move_of_a_host_atom_Å": 0.1, "the_cell's_moment_μB": 1, "moment_on_the_guest_μB": 0.04, "highest_filled_orbital": {"eV": 0.19, "percent_on_the_guest": 4}, "lowest_empty_orbital": {"eV": 0.95, "percent_on_the_guest": 4}}, "-2": {"nearest_atoms_Å": {"S": [2.38, 2.39, 2.39, 2.39, 2.41, 2.41]}, "guest_off_its_site_Å": 0.04, "largest_move_of_a_host_atom_Å": 0.08, "the_cell's_moment_μB": 0, "highest_filled_orbital": {"eV": 0.75, "percent_on_the_guest": 4}, "lowest_empty_orbital": {"eV": 1.87, "percent_on_the_guest": 0}}}}, "DD-RSH-CAM": {"moments_and_shares": "Hirshfeld's and Voronoi's, in our DFT code", "nearest_atoms_of_the_replaced_atom_Å": {"S": [2.39, 2.39, 2.4, 2.4, 2.4, 2.4]}, "by_charge": {"0": {"nearest_atoms_Å": {"S": [2.4, 2.41, 2.41, 2.41, 2.42, 2.42]}, "guest_off_its_site_Å": 0.03, "largest_move_of_a_host_atom_Å": 0.1, "the_cell's_moment_μB": 2, "moment_on_the_guest_μB": 0.06, "highest_filled_orbital": {"eV": -0.35, "percent_on_the_guest": 4}, "lowest_empty_orbital": {"eV": 0.46, "percent_on_the_guest": 3}}, "-1": {"nearest_atoms_Å": {"S": [2.38, 2.38, 2.39, 2.39, 2.45, 2.45]}, "guest_off_its_site_Å": 0.08, "largest_move_of_a_host_atom_Å": 0.1, "the_cell's_moment_μB": 1, "moment_on_the_guest_μB": 0.04, "highest_filled_orbital": {"eV": 0.21, "percent_on_the_guest": 4}, "lowest_empty_orbital": {"eV": 1.0, "percent_on_the_guest": 4}}, "-2": {"nearest_atoms_Å": {"S": [2.39, 2.39, 2.39, 2.39, 2.41, 2.41]}, "guest_off_its_site_Å": 0.04, "largest_move_of_a_host_atom_Å": 0.08, "the_cell's_moment_μB": 0, "highest_filled_orbital": {"eV": 0.75, "percent_on_the_guest": 4}, "lowest_empty_orbital": {"eV": 1.95, "percent_on_the_guest": 0}}}}}, "structure": {"host": {"relaxed_in": "r²SCAN+rVV10", "relaxed_by": "our DFT code", "cell": {"a": 3.17, "c": 12.494}, "sites": [["W", "2c", "1/3", "2/3", 0.25], ["S", "4f", "1/3", "2/3", 0.6249]], "starting_structure": "a measured one from the Crystallography Open Database"}, "defect_in_r²SCAN+rVV10": {"supercell_vectors_Å": [[9.511, 0.0, 0.0], [4.756, 8.237, 0.0], [0.0, 0.0, 12.494]], "the_16_nearest_atoms_from_the_guest_by_charge_Å": {"0, not settled": [["S", -0.02, 1.87, 1.52], ["S", -0.02, 1.87, -1.53], ["S", 1.61, -0.97, 1.52], ["S", 1.61, -0.97, -1.53], ["S", -1.64, -0.96, 1.52], ["S", -1.64, -0.95, -1.52], ["W", 1.58, 2.83, 0.0], ["W", 3.25, -0.06, 0.0], ["W", -1.63, 2.82, 0.0], ["W", 1.62, -2.83, 0.0], ["W", -3.28, -0.04, 0.0], ["W", -1.66, -2.83, 0.0], ["S", 3.13, 1.8, 1.54], ["S", 3.13, 1.8, -1.54], ["S", -3.18, 1.82, 1.54], ["S", -3.18, 1.82, -1.55]], "-1": [["S", -0.07, 1.85, -1.53], ["S", -0.07, 1.86, 1.53], ["S", 1.58, -1.0, 1.52], ["S", 1.57, -1.0, -1.53], ["S", -1.68, -0.98, 1.51], ["S", -1.68, -0.98, -1.52], ["W", 1.56, 2.76, 0.0], ["W", 3.18, -0.04, 0.0], ["W", -1.66, 2.79, 0.0], ["W", 1.6, -2.84, -0.01], ["W", -3.31, -0.05, -0.01], ["W", -1.7, -2.85, -0.01], ["S", 3.12, 1.8, 1.55], ["S", 3.12, 1.8, -1.56], ["S", -0.04, -3.68, 1.54], ["S", -3.21, 1.8, 1.54]], "-2": [["S", -0.04, 1.86, 1.52], ["S", -0.04, 1.86, -1.52], ["S", 1.59, -0.98, -1.52], ["S", 1.6, -0.98, 1.52], ["S", -1.64, -0.96, 1.51], ["S", -1.64, -0.96, -1.51], ["W", 1.56, 2.8, 0.0], ["W", 3.22, -0.06, 0.0], ["W", -1.63, 2.78, 0.0], ["W", 1.6, -2.82, 0.0], ["W", -3.29, -0.04, 0.0], ["W", -1.66, -2.84, 0.0], ["S", 3.12, 1.8, 1.54], ["S", 3.12, 1.8, -1.55], ["S", -3.2, 1.82, 1.54], ["S", -3.2, 1.82, -1.55]]}}}, "notes": {"on all the methods": ["Charges from +2 to −2 were calculated, in a supercell of 54 atoms whose images lie 9.5 Å apart. There, at one mean-value k-point, away from Γ, VASP relaxed 43 defect structures with PBEsol, and then, with r²SCAN+rVV10, the best at each charge that the defect held. A relaxation stops, often at its first step in the second functional, once it is predicted to gain under 4 meV more in the first or 8 meV in the second (16 after its first step), and that gain is counted. One that runs out of steps may have up to 50 meV left. The size correction (after Kumagai and Oba) uses a static permittivity of 5.4 to 13.3 by axis. That correction takes the crystal as uniform, and served for the search's comparisons of sites, structures and spins in PBEsol and r²SCAN+rVV10, and for relaxation energies. For the formation energies and levels it was then replaced, in each functional and supercell, by a like correction for a Gaussian charge in a stack of dielectric slabs, one for each layer, with 0.8 Å of vacuum between them and the same overall permittivities. That includes a dipole across the nearest gap between layers, whose size was matched to the far atoms' potentials. None of the tests against measurements used the slabs. Of the structures in PBEsol, 24 began from random distortions, at charges of +1, 0, −1 and −2. Where PBEsol left other forms near the best there, the lowest few were relaxed in r²SCAN+rVV10 too. That stage found no clearly lower state that is counted.", "An electron that might trap itself beside it wasn't sought.", "Only the nearest neighbours are listed, so longer bonds may be left out.", "Every value leaves out spin–orbit coupling, which in r²SCAN+rVV10 narrows the host's gap by 0.05 eV (4%).", "The host was relaxed with its symmetry kept. On a coarser k-mesh that both codes took, VASP's gap with the supercell's PAW files differs from our DFT code's in HSE06 by +0.033 eV (+2.1%), and in DD-RSH-CAM by +0.042 eV (+2.6%). The conduction-band bottom is set by our DFT code's gap, so depths below it from VASP's cells would change by as much against VASP's own.", "DD-RSH-CAM's share of exact exchange comes from the electronic permittivity in r²SCAN, and wasn't made self-consistent. Fitted to the screening in the random-phase approximation on r²SCAN's bands, its inverse range is 1.40 Å⁻¹.", "The search can still miss a lower structure. In 91 settled defects of a random sample, twelve further random starting structures at each charge that they held lowered the least energy at some Fermi level by over 0.1 eV in 11, in r²SCAN's first supercell. The median of those falls was 0.4 eV (17% of the gap), and the largest 1.9 eV. Counting unstable charges too, 27 of 424 states fell by over 0.1 eV. This record's values include no such further random structures.", "To scale any error here, 0.1 eV is 6.3% of this crystal's gap in HSE06. The tests and other runs of ours that the methods' notes cite mostly used earlier builds of the programs."], "on r²SCAN+rVV10": ["Aligned by the mean electrostatic potential, HSE06's valence-band top lies 0.25 eV below r²SCAN+rVV10's, and its conduction-band bottom 0.19 eV above r²SCAN+rVV10's, whose gap is 1.15 eV with the supercell's settings. Unless it is said below, a deep level stays put while those edges move, so its depth changes by that edge's shift.", "With r²SCAN+rVV10, VASP also relaxed the states that are stable or nearly so in a larger supercell, of 114 atoms whose images lie 13.8 Å apart, and corrected them likewise. That changed their energies by +0.13 eV at +1, +0.15 eV at 0, +0.04 eV at −1 and −0.11 eV at −2. In that cell they and the perfect crystal were last relaxed with four k-points in place of one, which by itself changed their energies by up to 0.02 eV. But at +1 the run with four can't be used, as it didn't finish, moved the far atoms too or brought one of the defect's levels into a band. So the energy there is less sure, and takes that change from the nearest charge that has its own. The results include those changes, while the structures and the relaxation that follows a capture are the first cell's. Any other charge takes the change of the nearest one that was repeated. Counting from the valence-band top, the first cell alone gave (0/−1) at 0.41 eV; (−1/−2) at 0.91 eV. A still larger cell might move (0/−1) and (−1/−2) by up to as much again, either way.", "Where one more hole or electron leaves the structure and the other spins much as they were, the number of such carriers that are taken to move with their band edge grows by at most one, and beyond the stable charges it doesn't fall. ", "No positive state was found to be stable in the gap (though the crossing (+1/0) lies only 0.10 eV inside the valence band).", "At a charge of 0, with two unpaired electrons and 85% of the atoms' spin on six W, it has 6 S at 2.42 Å, where W had 6 S at 2.41 Å. At a charge of −1, with one unpaired electron and 76% of the atoms' spin on four W, it has 6 S at 2.40 to 2.47 Å, where W had 6 S at 2.41 Å. At a charge of −2, it has 6 S at 2.40 to 2.43 Å, where W had 6 S at 2.41 Å.", "At a charge of −1 the defect can capture an electron from the conduction-band bottom, which frees 0.82 eV. The atoms then move, by 1.1 amu^½ Å in mass-weighted distance, and give 0.05 eV to phonons, so the emission peaks at 0.77 eV. They relax too little within the cell for the phonons' energy to be told from noise, but by a classical estimate the band is 0.12 eV wide at half its height at 300 K. As it came, that energy is 32 meV, for a Huang–Rhys factor of 1.5, which is only for information. The two states' parabolas cross 3.1 eV up, which is the classical barrier to capture without light. Any error in HSE06's gap passes into these energies. With so little relaxation the barrier can't be told from noise either. In our tests of an earlier version of this method in GaN, emission peaks were 0.15 to 0.9 eV too low, or 4 to 26% of its gap.", "Each layer's mean position in its plane was held, since in a supercell one defect can make whole layers slide, as it couldn't in a large crystal. The spin isn't settled, since in the first supercell, with no unpaired electrons the charge of 0 lies only about 0.02 eV higher than with two.", "At a charge of +2, where it isn't stable, the last carriers may be the band's own, which only so small a cell holds near the defect.", "The chemical potentials rest on energies at 0 K in r²SCAN+rVV10, by our DFT code, of the elements, the host and any competing phases, each relaxed within its symmetry and searched for lower magnetic states in small cells. Those phases were picked from lists of known and predicted crystals by earlier calculations and learned potentials' estimates, so one may have been missed. Unmeasured cells that seem to be only the host with a little of the guest weren't counted.", "The formation energy depends only on the difference between the two chemical potentials, and other pairs may give the same."], "on HSE06": ["Our DFT code then relaxed the perfect cell and six of the defect's structures in HSE06, on the same lattice but without dispersion forces. The perfect cell's atoms moved by up to 0.01 Å, which gained 0.04 eV, and the defect's structures were given the same moves beforehand. The valence-band top and the gap of 1.59 eV are HSE06's by our DFT code for the crystal's own cell, whose atoms were relaxed likewise, but on a k-mesh and with its symmetry kept. That widened the gap by 0.01 eV.", "At each structure's end our DFT code searched for a lower electronic state, with the net spin free. The atoms were held in that search, so it can miss a state that is lower only once they have moved. At a charge of +2 it found a state 0.23 eV lower, with a net moment of 2.0 μB, which isn't counted, since a carrier is in a band or a wide orbital there, which gains too much by exchange with itself in so small a cell.", "With r²SCAN+rVV10, VASP also relaxed the states that are stable or nearly so in a larger supercell, of 114 atoms whose images lie 13.8 Å apart, and corrected them likewise. That changed their energies by +0.13 eV at +1, +0.15 eV at 0, +0.04 eV at −1 and −0.11 eV at −2. In that cell they and the perfect crystal were last relaxed with four k-points in place of one, which by itself changed their energies by up to 0.02 eV. But at +1 the run with four can't be used, as it didn't finish, moved the far atoms too or brought one of the defect's levels into a band. So the energy there is less sure, and takes that change from the nearest charge that has its own. HSE06 wasn't run in that cell, and its energies at those charges are given the same changes. A still larger cell might move a level by up to as much again, either way. Any other charge takes the change of the nearest one that was repeated.", "As the Fermi level rises through the gap, the defect's charge goes from 0 to −1, then −2. (0/−1) lies 0.17 eV above the valence-band top and 1.42 eV below the conduction-band bottom. (−1/−2) lies 0.63 eV above the valence-band top and 0.96 eV below the conduction-band bottom. No positive state was found to be stable in the gap (though the crossing (+1/0) lies only 0.22 eV inside the valence band).", "Counting from the valence-band top, the study from r²SCAN+rVV10's energies, in HSE06's gap of 1.58 eV on r²SCAN's structure, has (0/−1) at 0.31 eV; (−1/−2) at 0.76 eV.", "At a charge of 0, with two unpaired electrons and 71% of the atoms' spin on six W, it has 6 S at 2.41 Å, where W had 6 S at 2.40 Å. At a charge of −1, with one unpaired electron and 67% of the atoms' spin on four W, it has 6 S at 2.38 to 2.45 Å, where W had 6 S at 2.40 Å. At a charge of −2, it has 6 S at 2.38 to 2.41 Å, where W had 6 S at 2.40 Å.", "The defect's own relaxation in HSE06 gained 0.01 eV at +2, 0.01 eV at +1, 0.01 eV at 0, 0.02 eV at −1 and 0.02 eV at −2.", "At a charge of −1 the defect can capture an electron from the conduction-band bottom, which frees 0.96 eV. The atoms then move, by 1.2 amu^½ Å in mass-weighted distance, and give 0.05 eV to phonons, so the emission peaks at 0.91 eV. They relax too little within the cell for the phonons' energy to be told from noise, but by a classical estimate the band is 0.12 eV wide at half its height at 300 K. As it came, that energy is 27 meV, for a Huang–Rhys factor of 2.0, which is only for information. The two states' parabolas cross 3.8 eV up, which is the classical barrier to capture without light. Any error in HSE06's gap passes into these energies. With so little relaxation the barrier can't be told from noise either. This hybrid's light, as it's calculated here, wasn't checked against measurement.", "Each layer's mean position in its plane was held, since in a supercell one defect can make whole layers slide, as it couldn't in a large crystal."], "on DD-RSH-CAM": ["Our DFT code then relaxed the perfect cell and six of the defect's structures in DD-RSH-CAM, on the same lattice but without dispersion forces. The perfect cell's atoms moved by up to 0.01 Å, which gained 0.03 eV, and the defect's structures were given the same moves beforehand. The valence-band top and the gap of 1.62 eV are DD-RSH-CAM's by our DFT code for the crystal's own cell, whose atoms were relaxed likewise, but on a k-mesh and with its symmetry kept. That widened the gap by 0.01 eV. DD-RSH-CAM's share of exact exchange falls from 100% at short range to 9% at long range, which is the inverse of the crystal's electronic permittivity, and is half way between at 0.3 Å. Where a band edge is made of d levels whose shell isn't full, DD-RSH-CAM's gap can be far too wide: by 1 to 3 eV in the monoxides from MnO to NiO (Liu et al., 2020, J. Phys.: Condens. Matter 32, 015502). In our tests it is 0.7 eV too wide in TiO₂, whose shell is empty, and in LiCoO₂, whose cobalt has no moment, it is 6.5 eV where HSE06 gives 4.2.", "At each structure's end our DFT code searched for a lower electronic state, with the net spin free. The atoms were held in that search, so it can miss a state that is lower only once they have moved. At a charge of +2 it found a state 0.18 eV lower, with a net moment of 2.0 μB, which isn't counted, since a carrier is in a band or a wide orbital there, which gains too much by exchange with itself in so small a cell.", "With r²SCAN+rVV10, VASP also relaxed the states that are stable or nearly so in a larger supercell, of 114 atoms whose images lie 13.8 Å apart, and corrected them likewise. That changed their energies by +0.13 eV at +1, +0.15 eV at 0, +0.04 eV at −1 and −0.11 eV at −2. In that cell they and the perfect crystal were last relaxed with four k-points in place of one, which by itself changed their energies by up to 0.02 eV. But at +1 the run with four can't be used, as it didn't finish, moved the far atoms too or brought one of the defect's levels into a band. So the energy there is less sure, and takes that change from the nearest charge that has its own. DD-RSH-CAM wasn't run in that cell, and its energies at those charges are given the same changes. A still larger cell might move a level by up to as much again, either way. Any other charge takes the change of the nearest one that was repeated.", "As the Fermi level rises through the gap, the defect's charge goes from 0 to −1, then −2. (0/−1) lies 0.22 eV above the valence-band top and 1.40 eV below the conduction-band bottom. (−1/−2) lies 0.68 eV above the valence-band top and 0.94 eV below the conduction-band bottom. No positive state was found to be stable in the gap (though the crossing (+1/0) lies only 0.17 eV inside the valence band).", "Counting from the valence-band top, the study from r²SCAN+rVV10's energies, in HSE06's gap of 1.6 eV, has (0/−1) at 0.31 eV; (−1/−2) at 0.76 eV. That puts (0/−1) 1.27 eV and (−1/−2) 0.82 eV below HSE06's conduction-band bottom.", "At a charge of 0, with two unpaired electrons and 71% of the atoms' spin on six W, it has 6 S at 2.41 Å, where W had 6 S at 2.40 Å. At a charge of −1, with one unpaired electron and 67% of the atoms' spin on four W, it has 6 S at 2.38 to 2.45 Å, where W had 6 S at 2.40 Å. At a charge of −2, it has 6 S at 2.40 Å, where W had 6 S at 2.40 Å.", "The defect's own relaxation in DD-RSH-CAM gained 0.01 eV at +2, 0.01 eV at +1, 0.00 eV at 0, 0.02 eV at −1 and 0.02 eV at −2.", "At a charge of −1 the defect can capture an electron from the conduction-band bottom, which frees 0.94 eV. The atoms then move, by 1.2 amu^½ Å in mass-weighted distance, and give 0.05 eV to phonons, so the emission peaks at 0.89 eV. They relax too little within the cell for the phonons' energy to be told from noise, but by a classical estimate the band is 0.12 eV wide at half its height at 300 K. As it came, that energy is 27 meV, for a Huang–Rhys factor of 1.9, which is only for information. The two states' parabolas cross 3.8 eV up, which is the classical barrier to capture without light. Any error in DD-RSH-CAM's gap passes into these energies. With so little relaxation the barrier can't be told from noise either. This hybrid's light, as it's calculated here, wasn't checked against measurement.", "Each layer's mean position in its plane was held, since in a supercell one defect can make whole layers slide, as it couldn't in a large crystal."]}, "run_times": ["HSE06 single point, with a search for lower states, in our DFT code (54 atoms): 169 s on 8 vCPUs (AMD EPYC).", "HSE06 relaxation, with a search for lower states, in our DFT code (54 atoms): 97 s on 8 vCPUs (AMD EPYC).", "HSE06 band edges of the host in our DFT code (6 atoms): 5 s on 16 vCPUs (AMD EPYC).", "HSE06 relaxation of the host's own cell in our DFT code (6 atoms): 15 s on 8 vCPUs (AMD EPYC).", "HSE06 band edges of the host in our DFT code (6 atoms): 19 s on 8 vCPUs (AMD EPYC).", "HSE06 relaxation, with a search for lower states, in our DFT code, 6 runs (54 atoms): 14 to 46 s each on one H200.", "DD-RSH-CAM single point, with a search for lower states, in our DFT code (54 atoms): 373 s on 8 vCPUs (AMD EPYC).", "DD-RSH-CAM relaxation, with a search for lower states, in our DFT code (54 atoms): 121 s on 8 vCPUs (AMD EPYC).", "DD-RSH-CAM band edges of the host in our DFT code (6 atoms): 8 s on 16 vCPUs (AMD EPYC).", "DD-RSH-CAM relaxation of the host's own cell in our DFT code (6 atoms): 13 s on 8 vCPUs (AMD EPYC).", "DD-RSH-CAM band edges of the host in our DFT code (6 atoms): 12 s on 8 vCPUs (AMD EPYC).", "DD-RSH-CAM relaxation, with a search for lower states, in our DFT code, 6 runs (54 atoms): 26 to 67 s each on one H200.", "HSE06 single point, with a search for lower states, in our DFT code (54 atoms): 10 s on one H100.", "DD-RSH-CAM single point, with a search for lower states, in our DFT code (54 atoms): 12 s on one H100.", "HSE06 single point of a reference in our DFT code, 2 runs (1 to 2 atoms): 14 to 20 s each on 8 vCPUs (AMD EPYC).", "r²SCAN+rVV10 single point, with a search for lower states, in our DFT code, 4 runs (54 atoms): 29 to 249 s each on 8 vCPUs (AMD EPYC, Intel Xeon).", "r²SCAN+rVV10 single point of a reference in our DFT code, 2 runs (1 to 2 atoms): 4 to 5 s each on 8 vCPUs (AMD EPYC, Intel Xeon).", "G₀W₀ of the host in our DFT code (6 atoms): 31 s on 16 vCPUs (Intel Xeon).", "G₀W₀ of a doped supercell in our DFT code (54 atoms): 50 s on 16 vCPUs (Intel Xeon)."]}